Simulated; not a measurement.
{"formula": "CsYGeBr6", "space_group": "P312", "property": "relaxed structure and formation energy", "method": {"name": "r²SCAN+rVV10", "program": "dft"}, "notes": ["A learned potential took the relaxation's first steps, and DFT finished it. No distortion of lower symmetry was looked for, except any that an order of spins or orbitals brings, so the crystal may be unstable against one.", "The hull is built from a list of measured and predicted phases of these elements, in the same method. Most of those were relaxed by a learned potential and then loosely by DFT, which in a few left the potential's cell as it was.", "In our tests the cohesive energies of 22 transition metals missed by 0.4 eV per atom on average, and a compound carries its elements' errors in proportion.", "Our list of phases has no other structure of this formula, so none was compared.", "The gap of a halide in r²SCAN+rVV10 is typically 25 to 35% too narrow, by our tests."], "values": {"formation_energy_eV_per_atom": -1.594, "energy_above_hull_meV_per_atom": 44, "cohesive_energy_eV_per_atom": 3.6, "band_gap_eV": 3.85, "gap_is_direct": false, "least_direct_gap_eV": 3.86, "density_g_per_cm3": 3.6, "volume_Å3_per_atom": 39.71, "magnetic_order": "none", "dimensions_of_bonding": 3, "is_polar": false, "nearest_neighbours_Å": {"Y–Br": 2.79, "Ge–Br": 2.8, "Cs–Br": 3.56}, "neighbours": {"Cs": "6 Br at 3.56 Å [CsBr₆ octahedron, angles 81 to 99°]", "Y": "6 Br at 2.79 Å [YBr₆ octahedron, angles 84 to 97°]", "Ge": "6 Br at 2.80 Å [GeBr₆ octahedron, angles 84 to 97°]", "Br": "1 Y at 2.79 Å, 1 Ge at 2.80 Å and 1 Cs at 3.56 Å"}, "lowest_mixture_of_other_formulas": [{"formula": "CsY2Br7", "space_group": "Pnma", "share_of_atoms": 0.556, "formation_energy_eV_per_atom": -2.16, "structure_is_by_analogy": true}, {"formula": "CsGeBr3", "space_group": "R3m", "share_of_atoms": 0.278, "formation_energy_eV_per_atom": -1.239, "structure_is_from": "the Materials Project"}, {"formula": "GeBr2", "space_group": "P2_1/c", "share_of_atoms": 0.167, "formation_energy_eV_per_atom": -0.563, "structure_is_from": "the Materials Project"}], "energy_above_that_mixture_meV_per_atom": 44}, "structure": {"cell": {"a": 7.22, "c": 7.917}, "sites": [["Cs", "1a", 0, 0, 0], ["Y", "1d", "1/3", "2/3", 0.5], ["Ge", "1f", "2/3", "1/3", 0.5], ["Br", "6l", 0.0003, 0.3713, 0.296]], "relaxed_in": "r²SCAN+rVV10", "before_relaxation": {"source": "a calculated one from the Alexandria database", "space_group": "P312", "cell": {"a": 7.377, "c": 8.082}, "sites": [["Cs", "1a", 0, 0, 0], ["Y", "1d", "1/3", "2/3", 0.5], ["Ge", "1f", "2/3", "1/3", 0.5], ["Br", "6l", 0.0017, 0.3787, 0.2984]]}}, "notes_on_the_results": {"notes": ["Through its 6 Br, Y shares edges with 3 Ge. Through its 6 Br, Ge shares edges with 3 Y. That count leaves out Cs.", "The formation energy is relative to bcc Cs, hcp Y (ferromagnetic in r²SCAN+rVV10, unlike the real metal; the moments lower that metal by about 40 meV per Y atom), diamond Ge and solid Br₂.", "No moments survive from a start with parallel spins.", "The band gap is indirect, from H to a point near k = (0.67, −0.33, 0.26). At their nearest, the two edges' k-points lie 0.19 Å⁻¹ apart. The least direct gap lies at a point near k = (0.67, −0.33, 0.3). Here k is in the reciprocal axes of the conventional cell."], "on_the_method": {"known_error": "On compounds with a large volume per atom in our tests, it missed measured formation enthalpies by 0.06 eV per atom and volumes by 1.7% on average. Its competing phases and elements may have used any of our builds. Put on one zero, their energies agreed within 0.13 meV per atom in nine of ten, but about one magnetic run in fifty ended in another state."}}, "run_times": {"relaxation_and_ground_state": ["The learned potential PET-MAD, first guess at the structure, which DFT may not use (9 atoms): 11 s on 4 vCPUs (Intel Xeon).", "r²SCAN+rVV10 single point (9 atoms, 48 k-points, spin-polarised): 17 s on 4 vCPUs (AMD EPYC).", "r²SCAN+rVV10 relaxation (9 atoms, 48 k-points, 7 steps): 22 s on 4 vCPUs (AMD EPYC).", "r²SCAN+rVV10 relaxation (9 atoms, 5×5×5 k-mesh, 2 steps): 8 s on 16 vCPUs (AMD EPYC).", "r²SCAN+rVV10 single point with band energies, 3 runs (9 atoms, 48 k-points): from 11 s (bands at 14 k-points) to 19 s (bands at 35 k-points) on 4 vCPUs, summing to 42 s.", "Together these used 8.3 vCPU-minutes."]}}